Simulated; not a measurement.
{"formula": "Zr2O(AsO4)2", "space_group": "C2/m", "property": "surface energy and band edges", "of": {"face": "(2 0 -1)", "termination": "O, with O at 0.20 Å and As at 0.65 Å beneath it as cut"}, "method": {"name": "r²SCAN on a slab, with HSE06 for the band edges that are marked so", "program": "dft", "known_error": "In our tests on ten faces, ionisation energies were on average 0.4 eV off in HSE06 and 0.8 in r²SCAN, and up to 1.1 and 1.7 too low (MgO), and seven faces' affinities 0.3 and 0.4 eV off on average, and up to 0.9 and 1.2; the surface energy is untested."}, "notes": ["The band edges are the crystal's own, and leave out the face's states in the gap.", "The cut breaks 3.8 As–O (1.71 Å) and 3.8 Zr–O (2.30 Å) bonds per nm², for the two new faces together.", "The slab is bare and stoichiometric. A learned potential (PET-OMat) chose its cut and starting positions, from which r²SCAN relaxed it, with its middle held. A reconstruction may have been missed.", "The remaining notes are on the crystal's structure and ground state.", "The gap in r²SCAN is typically 20 to 30% too narrow, by our tests."], "caution": "Some of these results are doubtful; see the notes after them.", "values": {"surface_energy_J_per_m2": 0.61, "ionisation_energy_eV": 8.37, "electron_affinity_eV": 3.23, "ionisation_energy_hse06_eV": 9.24, "electron_affinity_hse06_eV": 2.88, "gap_at_face_eV": 4.39, "filled_surface_states_above_valence_top_eV": 0.41, "empty_surface_states_below_conduction_bottom_eV": 0.33, "tensile_surface_stress_averaged_over_directions_N_per_m": 1.3, "outer_atoms_move_out_from_slab_middle_A": {"O": -0.03}}, "structure": {"cell": {"a": 14.041, "b": 6.864, "c": 10.437, "beta": 132.33}, "sites": [["Zr", "4i", 0.0447, 0, 0.3599], ["Zr", "4i", 0.1502, 0, 0.0946], ["As", "4i", 0.25, 0, 0.8375], ["As", "4i", 0.373, 0, 0.5437], ["O", "4i", 0.042, 0, 0.1564], ["O", "4i", 0.1115, 0, 0.6247], ["O", "4i", 0.168, 0, 0.9055], ["O", "4i", 0.2446, 0, 0.5265], ["O", "4i", 0.3221, 0, 0.3444], ["O", "8j", 0.0377, 0.3003, 0.3509], ["O", "8j", 0.1608, 0.3019, 0.0969]], "relaxed_in": "r²SCAN", "starting_structure": "a guess, made by putting other elements into another crystal's structure, and relaxing or resizing it with learned potentials", "slab": {"atoms": 78, "thickness_A": 21.1, "surface_cell": {"a": 6.86, "b": 8.44, "gamma": 114.0}}}, "ground_state": {"method": "r²SCAN", "program": "dft", "energy_above_hull_meV_per_atom": 0, "magnetic_order": "none"}, "notes_on_the_results": {"notes": ["Relaxing forms new As–O bonds of 1.83 Å in place of severed ones.", "It moves As atoms by up to 1.1 Å, so the values are of a face that has rearranged, and may no longer end as it was cut.", "The remaining notes are on the crystal's structure and ground state.", "Learned potentials relaxed some other structures of this formula and put them higher, and DFT didn't calculate them, so one may still be lower."]}, "run_times": {"this_property": ["The learned potential PET-OMat, first guess at the structure, which DFT may not use (26 atoms): 8 s on 4 vCPUs (AMD EPYC).", "The learned potential PET-OMat, screening and relaxations of candidate slabs, 4 runs: from 2.2 min (at most 128 atoms, 1 face) to 16 min (at most 128 atoms, 13 faces) on 16 vCPUs (AMD EPYC), summing to 27 min.", "r²SCAN relaxation in a fixed cell, 6 runs (cell with vacuum): from 19 s (52 atoms, 9 k-points, 9 steps) to 41 s (52 atoms, 9 k-points, 6 steps) on 16 vCPUs, summing to 2.9 min.", "r²SCAN single point, 6 runs (cell with vacuum): from 8 s (52 atoms, 9 k-points) to 56 s (78 atoms, 9 k-points) on 16 vCPUs, summing to 2.1 min.", "r²SCAN single point, 6 runs: from 21 s (26 atoms, 30 k-points) to 69 s (52 atoms, 4 k-points, cell with vacuum) on 4 vCPUs (Intel Xeon), summing to 3.8 min.", "r²SCAN single point with band energies, 3 runs (78 atoms, cell with vacuum): from 28 s (9 k-points, bands at 13 k-points) to 2.5 min (6 k-points, bands at 14 k-points) on 16 vCPUs, summing to 3.6 min.", "r²SCAN single point with band energies, 2 runs (26 atoms, bands at 1 k-point): 16 s (18 k-points) and 18 s (3×3×3 k-mesh) on 4 vCPUs (Intel Xeon).", "HSE06 single point with band energies (26 atoms, 18 k-points, bands at 3 k-points): 21 s on 16 vCPUs (AMD EPYC).", "HSE06 single point, 3 runs (52 atoms, 4 k-points, cell with vacuum): 38 to 59 s each on 16 vCPUs (AMD EPYC), summing to 2.4 min.", "Together these used 10 vCPU-hours.", "These runs were for 3 cuts of its faces together."]}}